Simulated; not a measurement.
{"formula": "MnZr4(PO4)6", "space_group": "R-3", "property": "electronic permittivity and Born charges", "method": {"name": "HSE06 perturbation theory, with the ions held, on the structure from r²SCAN+U (U = 1.7 eV on Mn), in its magnetic order", "program": "dft", "known_error": "In our tests of HSE06 on 15 magnetic insulators, beside four in which it gave no value or didn't finish, the electronic permittivity was typically 6% from the measured one, and no crystal's mean error was much over 10%, except in two compounds of Eu, whose values were 20 and 51% too high."}, "notes": ["The indices and the reflectance, at normal incidence, hold well below the gap and above the vibrations, and the polarisability is by Clausius and Mossotti's relation. A single permittivity is a mean over directions, and the single index and the reflectance follow from the mean electronic permittivity. The principal indices are listed lowest first, and the birefringence is their spread.", "Tensors have x along a and y in the plane of a and b, and a Born tensor is that of the atom at its site's listed position, with a row for each direction of the field. An element's sites are numbered in the structure's order.", "The structure's stability wasn't tested in HSE06.", "The remaining notes are on the crystal's structure and ground state.", "In our tests on oxides of divalent Mn or Ni, the gap in r²SCAN with a U was mostly too narrow, by up to 1.8 eV.", "r²SCAN+U can choose the wrong magnetic order, or give one to a crystal that really has none."], "caution": "The crystal's structure or ground state is in some doubt; see the notes after the results.", "values": {"electronic_permittivity": 2.81, "refractive_index": 1.68, "principal_refractive_indices": [1.669, 1.679, 1.679], "birefringence": 0.01, "reflectance_below_the_gap": 0.064, "electronic_polarisability_Å3_per_formula_unit": 44.8, "electronic_permittivity_tensor": [[2.82, 0, 0], [0, 2.82, 0], [0, 0, 2.79]], "born_charges_e": [{"site": "Mn", "mean": 2.54, "tensor": [[2.27, -0.07, 0], [0.07, 2.27, 0], [0, 0, 3.09]]}, {"site": "Zr1", "mean": 5.34, "tensor": [[5.11, -0.12, 0], [0.12, 5.11, 0], [0, 0, 5.79]]}, {"site": "Zr2", "mean": 5.52, "tensor": [[5.82, 0.06, 0], [-0.06, 5.82, 0], [0, 0, 4.93]]}, {"site": "P", "mean": 4.22, "tensor": [[4.33, -0.19, 0.06], [-0.24, 4.55, -0.18], [0.88, 0.2, 3.79]]}, {"site": "O1", "mean": -1.96, "tensor": [[-1.44, 0.59, 0.6], [0.6, -2.22, -1.1], [0.45, -1.06, -2.22]]}, {"site": "O2", "mean": -2.09, "tensor": [[-1.51, 0.89, 0.26], [1.02, -3.36, -0.7], [0.5, -0.97, -1.38]]}, {"site": "O3", "mean": -2.09, "tensor": [[-1.39, 0.75, -0.75], [0.65, -2.47, 1.28], [-0.77, 1.25, -2.41]]}, {"site": "O4", "mean": -2.13, "tensor": [[-2.0, 1.17, -0.19], [1.11, -2.51, 0.3], [-0.3, 0.53, -1.86]]}]}, "structure": {"cell": {"a": 8.902, "c": 21.799}, "sites": [["Mn", "3a", 0, 0, 0], ["Zr", "6c", 0, 0, 0.1472], ["Zr", "6c", 0, 0, 0.3667], ["P", "18f", 0.0135, 0.2956, 0.7456], ["O", "18f", 0.0166, 0.1983, 0.6891], ["O", "18f", 0.02, 0.2057, 0.416], ["O", "18f", 0.0181, 0.1999, 0.8039], ["O", "18f", 0.0301, 0.8434, 0.923]], "relaxed_in": "r²SCAN+U (U = 1.7 eV on Mn)", "starting_structure": "a calculated one from the Open Quantum Materials Database"}, "ground_state": {"method": "r²SCAN+U", "program": "dft", "energy_above_hull_meV_per_atom": 2, "magnetic_order": "ferromagnetic", "kind_of_order_is_decided_in_this_method": false}, "notes_on_the_results": {"notes": ["The remaining notes are on the crystal's structure and ground state.", "The magnetic order is undecided, since the lowest states are too close to rank with confidence. The spins lie 8.9 Å or more apart and hardly couple, so they would be paramagnetic at all but the lowest temperatures.", "The gap depends on the order: in r²SCAN+U and on the same k-points, another state, with opposed spins and no net moment, has a gap that is 0.06 eV wider."]}, "run_times": {"this_property": ["HSE06 single point (35 atoms, 9 k-points, spin-polarised): 34 s on 16 vCPUs (AMD EPYC).", "HSE06 DFPT permittivity and Born charges with their ground state (35 atoms, 9 k-points, further k-points of its own for the field's response, spin-polarised): 5.1 min on 32 vCPUs (AMD EPYC).", "Together these used 2.9 vCPU-hours."]}}